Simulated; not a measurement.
{"formula": "CaYInCl6", "space_group": "P-31c", "property": "effective masses", "method": {"name": "r²SCAN+rVV10 without spin–orbit coupling or phonons, as the bare bands' conductivity masses, averaged over each edge's carriers at 300 K", "program": "The DFT code and BoltzTraP2 26.3.1", "known_error": "In our tests against HSE06 with spin–orbit coupling, r²SCAN's mean masses were 8% off for the electrons of 12 semiconductors and 13% off for the holes of nine, which were mostly too light."}, "notes": ["A carrier's mass is the harmonic mean over directions.", "The distance to the next band is the least at one k-point, among the states within 0.1 eV of the edge.", "The remaining notes are on the crystal's structure and ground state.", "The gap of a halide in r²SCAN+rVV10 is typically 25 to 35% too narrow, by our tests."], "values": {"electron_mass_mₑ": 1.6, "electron_masses_by_direction_mₑ": {"in the ab plane": 2.0, "along c": 1.2}, "electron_density_of_states_mass_mₑ": 3.3, "effective_density_of_conduction_states_at_300_K_per_cm3": 1.5e+20, "conduction_bottom_at": "M", "distance_to_the_next_conduction_band_eV": 0.0, "hole_mass_mₑ": 1.1, "hole_masses_by_direction_mₑ": {"in the ab plane": 1.2, "along c": 0.93}, "hole_density_of_states_mass_mₑ": 1.0, "effective_density_of_valence_states_at_300_K_per_cm3": 2.6e+19, "valence_top_at": "Γ", "distance_to_the_next_valence_band_eV": 0.33}, "structure": {"cell": {"a": 7.043, "c": 12.914}, "sites": [["Ca", "2c", "1/3", "2/3", 0.25], ["Y", "2d", "2/3", "1/3", 0.25], ["In", "2b", 0, 0, 0], ["Cl", "12i", 0.0091, 0.3783, 0.6331]], "relaxed_in": "r²SCAN+rVV10", "starting_structure": "a calculated one from the Alexandria database"}, "ground_state": {"method": "r²SCAN+rVV10", "program": "dft", "energy_above_hull_meV_per_atom": 33, "magnetic_order": "none"}, "run_times": {"this_property": ["r²SCAN+rVV10 single point with band energies, 6 runs (18 atoms, 32 k-points): from 13 s (bands at 24 k-points) to 49 s (bands at 320 k-points) on 16 vCPUs (Intel Xeon), summing to 2.7 min.", "BoltzTraP2, band interpolation and Boltzmann transport (18 atoms, 8 bands, 228 irreducible k-points): 15 s on 4 vCPUs (AMD EPYC).", "Together these used 45 vCPU-minutes."]}}